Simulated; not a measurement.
{"formula": "Ga4SiO8", "space_group": "C2/m", "property": "point defect", "of": {"defect": "Si vacancy"}, "method": {"name": "r²SCAN supercell at one k-point, searched from several starting structures in PBEsol, corrected for its size, and set against HSE06's band edges", "program": "VASP 6.6.1, with our DFT code for the band edges and the permittivity, and pydefect 0.10.1 for the correction"}, "notes": ["Charges from +2 to −4 were calculated, in a supercell of 78 atoms whose images lie 9.6 Å apart. There, at one mean-value k-point, away from Γ, VASP relaxed 54 defect structures with PBEsol, and then, with r²SCAN, the best at each charge that the defect held. A relaxation stops, often at its first step in the second functional, once it is predicted to gain under 4 meV more in the first or 8 meV in the second, and that gain is counted. One that runs out of steps may have up to 50 meV left. The size correction (after Kumagai and Oba) uses a static permittivity of 8.8 to 12.5 by axis.", "Each charge's spin was chosen at a k-point that splits degenerate levels, and in PBEsol unless another came close there, so a higher one may be the true one. Only the nearest neighbours are listed, so longer bonds may be left out.", "The remaining notes are on the crystal's structure and ground state.", "The gap in r²SCAN is typically 20 to 30% too narrow, by our tests."], "caution": "Some of these results are doubtful; see the notes after them.", "structure": {"cell": {"a": 12.291, "b": 2.942, "c": 9.311, "beta": 126.2}, "sites": [["Ga", "4i", 0.2435, 0, 0.6434], ["Ga", "4i", 0.461, 0, 0.2774], ["Si", "2a", 0, 0, 0], ["O", "4i", 0.1156, 0, 0.7031], ["O", "4i", 0.1523, 0, 0.2066], ["O", "4i", 0.3544, 0, 0.5367], ["O", "4i", 0.4447, 0, 0.0681]], "relaxed_in": "r²SCAN", "starting_structure": "a calculated one from the Alexandria database"}, "values": {"stable_charges": null, "transition_levels": null, "formation_energy_with_fermi_level_at_valence_band_top_eV": null, "formation_energy_with_fermi_level_in_mid_gap_eV": null}, "ground_state": {"method": "r²SCAN", "program": "our DFT code", "energy_above_hull_meV_per_atom": 65, "magnetic_order": "none"}, "notes_on_the_results": {"notes": ["The band edges are HSE06's, by our DFT code, 4.6 eV apart. Aligned by the mean electrostatic potential, HSE06's valence-band top lies 0.88 eV below r²SCAN's, and its conduction-band bottom 0.33 eV above r²SCAN's, whose gap is 3.38 eV with the supercell's settings. Unless it is said below, a deep level stays put while those edges move, so its depth changes by that edge's shift.", "The defect's levels aren't settled, since at a charge of −2 the whole cell rearranged. Started from the same rearrangement, the perfect supercell gains nothing that matters in PBEsol, so the rearrangement is the defect's own, and reaches too far for this cell.", "The study goes on without counting those runs of the defect, so none of the numbers below is settled. As the Fermi level rises through the gap, the defect's charge goes from +2 to +1, then 0, then −1, then −3, then −4. (+2/+1) lies 0.63 eV above the valence-band top and 3.96 eV below the conduction-band bottom. (+1/0) lies 1.22 eV above the valence-band top and 3.38 eV below the conduction-band bottom. (0/−1) lies 1.97 eV above the valence-band top and 2.62 eV below the conduction-band bottom. (−1/−3) isn't settled: it comes out 2.16 eV above the valence-band top and 2.44 eV below the conduction-band bottom, but would move towards the trapped hole's level by as much as that one is too deep, divided by its change of charge. The crossing (−1/−4) doesn't depend on that, and lies 2.44 eV above the valence-band top. (−3/−4) lies 3.02 eV above the valence-band top and 1.57 eV below the conduction-band bottom: its hole traps itself on a single O (one with 2 Ga neighbours). That comes from the closed shell's own orbital, counted from the band edge, which avoids the self-interaction that spreads such a carrier. This level moves with that edge, so HSE06's shift is no part of its depth.", "At a charge of −4, its 6 nearest O (at first 1.72 to 1.88 Å away) move by up to 0.6 Å outwards. At a charge of −1, with one unpaired electron and 61% of the atoms' spin on one O, one O atom nearby moves 1.5 Å, and then has 1 O at 1.39 Å, while one other O atom moves 0.9 Å away from the site. At a charge of 0, one O atom nearby moves 1.6 Å, and then has 2 O at 1.47 Å, while one other O atom moves 1.1 Å away from the site. At a charge of +1, with one unpaired electron and 87% of the atoms' spin on three O, one O atom nearby moves 1.5 Å, and then has 2 O at 1.33 to 1.40 Å, while one other O atom moves 1.1 Å away from the site. At a charge of +2, one O atom nearby moves 1.5 Å, and then has 2 O at 1.37 to 1.47 Å, while 2 other O atoms move 1.0 to 1.3 Å, and 4 atoms have between them formed 3 O–O bonds of 1.37 to 1.49 Å. At a charge of −3 the defect has the trapped hole. 79% of its orbital is on one O. The O's 2 bonds to Ga, of 1.83 Å, lengthen by 0.09 Å.", "Formation energy, not settled: 5.58 eV with the Fermi level in mid-gap (4.33 eV at the valence-band top and −2.88 eV at the conduction-band bottom), under the conditions of growth that favour the defect most, with a chemical potential, counted from the element at 0 K, of −6.86 eV for Si, in equilibrium with O₂ gas at 1000 K and 1 bar and solid SiO₂ from the Materials Project. Under the conditions that favour it least, it costs 4.52 eV more. Where the energy is below zero, the defect would form until it had moved the Fermi level. These energies put the crystal 65 meV per atom above its competing phases of other formulas, so it is taken as level with them, which narrows the chemical potentials' range or fixes them.", "At a charge of −1 the defect can capture an electron from the conduction-band bottom, which frees 2.41 eV. Its luminescence isn't settled, since with the atoms held the charge of −2 didn't stay on the defect, so these numbers are only for information. The atoms then rearrange, by 17.5 amu^½ Å in mass-weighted distance, and give 3.41 eV to phonons, which is more than that, so it gives off no light. Of that relaxation, 0.19 eV is the correction for the cell's size, mostly for the ions' polarisation beyond it. The motion and its forces are only those within the cell. An atom moves by 1.5 Å or more, so that distance is too long if a like site lies nearer. By the forces that set off that motion, the phonons' mean energy is 7 meV, and so the Huang–Rhys factor is 499. The two states' parabolas cross 0.07 eV up, which is the classical barrier to capture without light. Any error in HSE06's gap passes into these energies. This capture is at the level (−1/−2), 2.19 eV above the valence-band top and 2.41 eV below the conduction-band bottom. That isn't among the levels above, since the state at a charge of −2 misses being stable by 0.03 eV where it comes nearest. In that state, with two unpaired electrons and 70% of the atoms' spin on two O, its 6 nearest O (at first 1.72 to 1.88 Å away) move by up to 0.5 Å outwards.", "At a charge of −2 at least one starting structure didn't settle, or rearranged the whole cell, and is left out. At a charge of −2 or above, the vacancy's holes can bond the anions around it in many ways. So further starting structures brought those anions together, or moved one towards the empty site. The most promising new structures, if any, were also relaxed in r²SCAN, and count where it finds them clearly lower. A still lower one isn't ruled out.", "These further numbers aren't settled. Another state at a charge of −2 isn't counted, since the whole cell rearranged. If it is counted, then by r²SCAN's own states, at +2, +1, 0, −1, −2, −3 and −4, without the trapped one, (0/−2) lies 1.66 eV above the valence-band top, and (−2/−4) lies 1.60 eV below the conduction-band bottom. The formation energy in mid-gap is then 4.91 eV, under the conditions of growth that favour the defect most."], "on_the_method": {"known_error": "This sort of defect wasn't checked systematically, but donors' levels deeper than 0.1 eV were 0.4 eV from measured ones on average, and anion vacancies' 0.6 eV; formation energies were 0.5 eV off for Schottky and Frenkel pairs, nearly all in halides, and a like calculation of neutral oxygen vacancies was 0.8 eV off."}}, "run_times": {"this_property": ["Our DFT code, r²SCAN single point (13 atoms, 81 k-points): 6 s on 4 vCPUs (AMD EPYC).", "Our DFT code, HSE06 single point with band energies (13 atoms, 48 k-points, bands at 1 k-point): 34 s on 16 vCPUs (AMD EPYC).", "Our DFT code, r²SCAN single point with band energies (13 atoms, 144 k-points, bands at 4 k-points): 9 s on 4 vCPUs (AMD EPYC).", "Our DFT code, r²SCAN DFPT Γ-point phonons, permittivity and Born charges with their ground state (13 atoms, 81 k-points, further k-points of its own for the field's response): 24 s on 16 vCPUs (AMD EPYC).", "pydefect, finite-size charge corrections, 60 runs: 2 to 4 s each on 4 vCPUs (AMD EPYC), summing to 2.5 min.", "Its runs, timed or not, include those on the perfect crystal, and any on an element, but not those behind its hull of competing phases."]}}